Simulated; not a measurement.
{"formula": "Mg2ZrPd2", "space_group": "Cmmm", "property": "plasma frequency and Fermi velocity", "method": {"name": "r²SCAN", "program": "The DFT code and BoltzTraP2 26.3.1", "known_error": "In our tests on 28 metals, its plasma frequencies missed the measured ones by 13% in the median and were mostly too high, most of all in the magnets Fe and FeSn, at 1.7 and 2.6 times the measured."}, "notes": ["BoltzTraP2 interpolated the bands from 2498 irreducible k-points. The sums over the Fermi surface are at 300 K, without spin–orbit coupling. The plasma frequency is Drude's, unscreened. All electrons are taken to have one mean free path λ, which isn't calculated. Correlations that make electrons heavier are left out."], "structure": {"cell": {"a": 3.255, "b": 19.214, "c": 3.041}, "sites": [["Mg", "4i", 0, 0.178, 0], ["Zr", "2a", 0, 0, 0], ["Pd", "4j", 0, 0.4053, 0.5]], "relaxed_in": "r²SCAN", "starting_structure": "a calculated one from the Alexandria database"}, "values": {"plasma_frequency_eV": 5.75, "rms_fermi_velocity_1e5_m_per_s": 5.98, "resistivity_times_mean_free_path_1e-16_ohm_m2": 9.89, "lowest_plasma_frequency_eV": 5.39, "highest_plasma_frequency_eV": 6.14, "resistivity_times_mean_free_path_along_best_axis_1e-16_ohm_m2": 9.08, "resistivity_times_mean_free_path_along_worst_axis_1e-16_ohm_m2": 11.5}, "ground_state": {"method": "r²SCAN", "program": "dft", "energy_above_hull_meV_per_atom": 101, "magnetic_order": "none"}, "notes_on_the_results": {"notes": ["The plasma frequency is 6.14 eV along a, 5.70 along c and 5.39 along b, with a root mean square of 5.75. On their own k-mesh, these sums have 0.67 states per eV and atom at the Fermi level.", "The resistivity times λ is 9.08 × 10⁻¹⁶ Ω m² along c, 9.40 along a and 11.5 along b, with a harmonic mean of 9.89."]}, "run_times": {"this_property": ["r²SCAN single point with band energies, 5 runs (5 atoms, 528 k-points): from 14 s (bands at 148 k-points) to 18 s (bands at 371 k-points) on 4 vCPUs (AMD EPYC), summing to 80 s.", "r²SCAN single point with band energies, 3 runs (5 atoms, 528 k-points): from 7 s (bands at 981 k-points) to 16 s (bands at 1,249 k-points) on 16 vCPUs (AMD EPYC), summing to 32 s.", "BoltzTraP2, band interpolation and Boltzmann transport, 4 runs (5 atoms, 5 bands): from 11 s (148 irreducible k-points) to 38 s (2,498 irreducible k-points) on 4 vCPUs (Intel Xeon), summing to 75 s.", "Together these used 19 vCPU-minutes."]}}